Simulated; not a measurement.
{"molecule": "Ni(CO)2(NMe3)", "what": "How dicarbonyl(trimethylamine)nickel ionises, takes up an electron and breaks into ions, in the gas", "formula": "C5H9NNiO2", "ligands": {"CO": "carbonyl", "NMe3": "trimethylamine"}, "about": "Each species is calculated as one molecule in vacuum, in its lowest form found. Molecules are chosen to fill series, and some have never been made.", "series": ["The ions of Ni(CO)2L (L neutral), in the gas", "Ions by the loss of CO from Ni(CO)2L (L neutral), in the gas", "Ions by the loss of L from Ni(CO)2L (L neutral), in the gas"], "method": {"program": "PySCF 2.15.1, with density fitting. Our own code converges most of its orbitals, by direct minimisation, moves the atoms, and does some of its sums in a faster order.", "structures": "Relaxed in ωB97X-D3(BJ) and def2-TZVP (def2-SVP on C and H past 12 atoms), with core potentials beyond Kr, and with diffuse s and p functions for an anion. Differences of its forces gave the harmonic vibrations. Hirshfeld's charges and spins rest on spherical, spin-restricted Hartree–Fock atoms in their ground configurations, with fractional fillings.", "search": "A neutral's shapes, conformers and spins were searched with the learned potential OrbMol-v2, and then with DFT. Each ion was relaxed in its likely spins, first in def2-SVP, from the neutral's structure, from forms that the potential proposed and, with up to 8 atoms, from stretched and bent ones. It's the lowest form that any start reached, even if its bonds changed. Other isomers weren't searched for, and may lie lower.", "energies": "Differences of single points on those structures, with all electrons and scalar relativity (X2C), in x2c-TZVPPall with diffuse s, p and d functions (on H, x2c-TZVPall with a diffuse s). Each electronic state is the lowest found in ωB97X-D3(BJ), and the other methods start from it. Open shells are unrestricted, and so is a singlet where that was found to lower it. The main method is ωB97M-V, whose VV10 term is added after convergence, and B2GP-PLYP is a double hybrid. Each species has the spin that is lowest in ωB97M-V, unless all three other functionals put another lower. PBE0, and r²SCAN more so, tend to spread a hole or an extra electron too widely, which makes such ions too stable. An anion counts only if it holds its electron, in ωB97M-V and at its own structure, since the energy of one that doesn't depends on the basis.", "shared_terms": "Every method's value includes the same spin–orbit shift, from two-component X2C with Boettger's screening, in a split-valence basis, with 30% exact and 70% non-collinear Slater exchange, whose spin part is scaled where a transition metal's spin would otherwise change. In tests that scaling itself lowered a state by up to 0.14 eV (2% of an ionisation energy), and which states had it isn't recorded. The shift can also miss much of a degenerate level's lowering, which matters most in small radicals of heavy metals. Adiabatic values and thresholds are for 0 K, with the same unscaled zero-point energies. Vertical ones have none. An affinity is positive where the anion lies below the neutral.", "neutrals_whose_search_was_refined_in_PBE0-D3(BJ)_in_dft": ["Ni(CO)2(NMe3)", "CO", "Ni(CO)2", "NMe3"]}, "checks_against_measurements": ["On 24 measured vertical ionisation energies of transition metals' compounds (d⁰ and d¹⁰ halides and oxides, metallocenes and two carbonyls), ωB97M-V is off by a mean of 0.22 eV (2.3%), which passes the limit of 5% that was set beforehand, as do its trends. It had no case like this one, so this counts as unchecked.", "On 23 measured adiabatic ionisation energies of transition metals' compounds (small oxides, carbonyls, Cp compounds and three monofluorides), ωB97M-V is off by a mean of 0.22 eV (2.9%), which passes the limit of 5% that was set beforehand, as do its trends. It had no case like this one, so this counts as unchecked.", "On 36 measured adiabatic electron affinities of transition metals' compounds (mostly oxides and carbonyls, with only two halides), ωB97M-V is off by a mean of 0.20 eV (9.8%), which passes the limit of 12% that was set beforehand, as do its trends. It had no case like this one, so this counts as unchecked.", "On 14 measured vertical detachment energies (two thirds of them of metal halides' closed-shell anions), ωB97M-V is off by a mean of 0.13 eV (2.7%), but that is too few to judge. It gave no value for 1 more. Its mean signed error is -2.0%, and its largest is 0.22 eV. Its differences between related molecules are 17% off, and 5 of the 5 that are clearly not zero have the right sign. The other methods' mean errors are PBE0-D3(BJ) 11.1% on 14, r²SCAN-D4 15.0% on 14, B2GP-PLYP-D3(BJ) 5.4% on 14, CCSD(T) 1.2% on 14.", "On 16 measured thresholds of dissociative ionisation (of halomethanes, three hydrides and three carbonyls), ωB97M-V is off by a mean of 0.25 eV (2.1%), which passes the limit of 3% that was set beforehand, as do its trends. It had no case like this one, so this counts as unchecked.", "Vertical affinities and the other thresholds have no check of their own."], "check_of_the_search": "120 of these molecules, of up to 25 atoms, were drawn at random and calculated again from other starts, with twice the search. Of 63 main-group ones, 59 kept their ionisation energies and adiabatic affinity within 0.05 eV (about 0.5% of an ionisation energy), and in 1 a value changed by over 0.2 eV or only one search found the ion. Of 57 with a transition metal, 54 kept their ionisation energies and adiabatic affinity within 0.05 eV (about 0.5% of an ionisation energy), and in none a value changed by over 0.2 eV or only one search found the ion.", "check_in_a_second_code": "Psi4 1.11 repeated ωB97M-V's single points for 56 small molecules drawn at random, from its own first guess and with no search for the electronic state. Of 99 adiabatic ionisation energies and affinities, 88 agree within 0.02 eV (about 0.2% of an ionisation energy, or 1% of an affinity), and 9 differ by over 0.1 eV. In 8 of those Psi4's total energies are the higher, as they would be if it stopped in a higher state. The median difference is 0.3 meV. ", "doubts": ["Some of these results are doubtful; see the notes after them."], "ionisation": {"vertical_ionisation_energy": {"eV": {"ωB97M-V": 6.81, "PBE0-D3(BJ)": 6.91, "r²SCAN-D4": 7.45, "B2GP-PLYP-D3(BJ)": 8.54}, "agreement": "They agree on its sign, and span 1.73 eV (25% of ωB97M-V's).", "of_which_eV": {"spin–orbit": -0.02}}, "adiabatic_ionisation_energy": {"eV": {"ωB97M-V": 6.16, "PBE0-D3(BJ)": 6.36, "r²SCAN-D4": 7.03, "B2GP-PLYP-D3(BJ)": 8.08}, "agreement": "They agree on its sign, and span 1.92 eV (31% of ωB97M-V's).", "of_which_eV": {"zero-point": 0.0, "spin–orbit": 0.0}}, "the_ion's_relaxation_from_the_neutral's_structure_in_ωB97M-V_eV": -0.66, "the_orbital_that_is_emptied_in_ωB97M-V": {"percent_on": {"Ni 3d": 77, "C 2p": 7, "C 2s": 5, "O 2p": 4}, "rms_radius_Å": 1.2, "without_that_electron_it_is_a": "doublet"}}, "attachment": {"adiabatic_electron_affinity": {"eV": {"ωB97M-V": -0.17, "PBE0-D3(BJ)": 0.04, "r²SCAN-D4": 0.21, "B2GP-PLYP-D3(BJ)": -2.05}, "agreement": "They disagree on its sign, and span 2.26 eV (1329% of ωB97M-V's).", "of_which_eV": {"zero-point": 0.05, "spin–orbit": 0.0}}, "anion's_vertical_detachment_energy": {"eV": {"ωB97M-V": 0.02, "PBE0-D3(BJ)": 0.2, "r²SCAN-D4": 0.32, "B2GP-PLYP-D3(BJ)": -1.9}, "agreement": "They disagree on its sign, and span 2.22 eV.", "of_which_eV": {"spin–orbit": 0.0}}, "the_extra_electron's_orbital_in_the_relaxed_anion_in_ωB97M-V": {"percent_on": {"C 2p": 58, "O 2p": 19, "beyond the free atoms' filled and partly filled shells": 18}, "rms_radius_Å": 2.5, "without_that_electron_it_is_a": "singlet"}, "notes": ["At the neutral's structure, Ni(CO)2(NMe3)⁻ isn't bound in these calculations, so no vertical affinity is given.", "In ωB97M-V the anion lies above the neutral and a free electron, so it's at best metastable.", "With its dipole of 5.1 D in ωB97M-V, the neutral may hold an electron very weakly at its own structure, farther out than these bases reach."]}, "breaking": {"a_threshold_is": "The least energy that an electron has to bring, for two parts at rest in their lowest forms. An ion can appear later than that, since no barrier or rate of breaking is calculated, and attachment happens only at the molecule's resonances, which aren't calculated either. A negative threshold means that the step gives out energy. To break a bond into neutrals or an ion pair, an electron usually has to excite the molecule first, which can take several eV more than the energy given. Only the breaks that are listed were calculated, and another, such as one within a ligand or the loss of H2 or HX, may need less.", "breaks": [{"parts": [{"species": "Ni(CO)(NMe3)", "name": "carbonyl(trimethylamine)nickel", "spins": {"Ni(CO)(NMe3)": "singlet", "Ni(CO)(NMe3)⁺": "doublet"}, "in_ωB97M-V_eV": {"adiabatic ionisation energy": 5.9}, "notes": ["No form of Ni(CO)(NMe3)⁻ was found that holds its electron and lies less than 1 eV above Ni(CO)(NMe3), in ωB97X-D3(BJ) and without zero-point energy."]}, {"species": "CO", "name": "carbon monoxide", "spins": {"CO": "singlet", "CO⁺": "doublet"}, "in_ωB97M-V_eV": {"adiabatic ionisation energy": 14.21}, "notes": ["No form of CO⁻ was found that holds its electron and lies less than 1 eV above CO, in ωB97X-D3(BJ) and without zero-point energy."]}], "thresholds": [{"bond dissociation energy at 0 K": "Ni(CO)2(NMe3) → Ni(CO)(NMe3) + CO", "eV": {"ωB97M-V": 1.06, "PBE0-D3(BJ)": 1.29, "r²SCAN-D4": 1.62, "B2GP-PLYP-D3(BJ)": 1.43}, "agreement": "They agree on its sign, and span 0.56 eV (53% of ωB97M-V's).", "of_which_eV": {"zero-point": -0.07, "spin–orbit": 0.0}}, {"dissociative ionisation": "e⁻ + Ni(CO)2(NMe3) → Ni(CO)(NMe3)⁺ + CO + 2 e⁻", "eV": {"ωB97M-V": 6.97, "PBE0-D3(BJ)": 7.34, "r²SCAN-D4": 8.29, "B2GP-PLYP-D3(BJ)": 9.09}, "agreement": "They agree on its sign, and span 2.12 eV (30% of ωB97M-V's).", "of_which_eV": {"zero-point": -0.06, "spin–orbit": -0.01}, "dissociation_energy_of_Ni(CO)2(NMe3)⁺_into_these_in_ωB97M-V_eV": 0.81}, {"dissociative ionisation": "e⁻ + Ni(CO)2(NMe3) → Ni(CO)(NMe3) + CO⁺ + 2 e⁻", "eV": {"ωB97M-V": 15.28, "PBE0-D3(BJ)": 15.27, "r²SCAN-D4": 15.46, "B2GP-PLYP-D3(BJ)": 15.45}, "agreement": "They agree on its sign, and span 0.19 eV (1% of ωB97M-V's).", "of_which_eV": {"zero-point": -0.06, "spin–orbit": 0.0}, "dissociation_energy_of_Ni(CO)2(NMe3)⁺_into_these_in_ωB97M-V_eV": 9.12}]}, {"parts": [{"species": "Ni(CO)2", "name": "dicarbonylnickel", "spins": {"Ni(CO)2": "singlet", "Ni(CO)2⁺": "doublet", "Ni(CO)2⁻": "doublet"}, "in_ωB97M-V_eV": {"adiabatic ionisation energy": 7.22, "adiabatic electron affinity": 0.46}}, {"species": "NMe3", "name": "trimethylamine", "spins": {"NMe3": "singlet", "NMe3⁺": "doublet"}, "in_ωB97M-V_eV": {"adiabatic ionisation energy": 7.72}, "notes": ["No form of NMe3⁻ was found that holds its electron and lies less than 1 eV above NMe3, in ωB97X-D3(BJ) and without zero-point energy."]}], "thresholds": [{"bond dissociation energy at 0 K": "Ni(CO)2(NMe3) → Ni(CO)2 + NMe3", "eV": {"ωB97M-V": 0.98, "PBE0-D3(BJ)": 1.01, "r²SCAN-D4": 1.24, "B2GP-PLYP-D3(BJ)": 1.39}, "agreement": "They agree on its sign, and span 0.41 eV (42% of ωB97M-V's).", "of_which_eV": {"zero-point": -0.08, "spin–orbit": 0.0}}, {"dissociative ionisation": "e⁻ + Ni(CO)2(NMe3) → Ni(CO)2⁺ + NMe3 + 2 e⁻", "eV": {"ωB97M-V": 8.2, "PBE0-D3(BJ)": 8.52, "r²SCAN-D4": 9.55, "B2GP-PLYP-D3(BJ)": 10.38}, "agreement": "They agree on its sign, and span 2.18 eV (27% of ωB97M-V's).", "of_which_eV": {"zero-point": -0.07, "spin–orbit": -0.01}, "dissociation_energy_of_Ni(CO)2(NMe3)⁺_into_these_in_ωB97M-V_eV": 2.04}, {"dissociative ionisation": "e⁻ + Ni(CO)2(NMe3) → Ni(CO)2 + NMe3⁺ + 2 e⁻", "eV": {"ωB97M-V": 8.71, "PBE0-D3(BJ)": 8.57, "r²SCAN-D4": 8.7, "B2GP-PLYP-D3(BJ)": 9.1}, "agreement": "They agree on its sign, and span 0.53 eV (6% of ωB97M-V's).", "of_which_eV": {"zero-point": -0.12, "spin–orbit": 0.0}, "dissociation_energy_of_Ni(CO)2(NMe3)⁺_into_these_in_ωB97M-V_eV": 2.54}, {"dissociative attachment": "e⁻ + Ni(CO)2(NMe3) → Ni(CO)2⁻ + NMe3", "eV": {"ωB97M-V": 0.52, "PBE0-D3(BJ)": 0.34, "r²SCAN-D4": 0.46, "B2GP-PLYP-D3(BJ)": 2.69}, "agreement": "They agree on its sign, and span 2.35 eV (452% of ωB97M-V's).", "of_which_eV": {"zero-point": -0.1, "spin–orbit": 0.0}, "dissociation_energy_of_Ni(CO)2(NMe3)⁻_into_these_in_ωB97M-V_eV": 0.34}, {"ion pair": "e⁻ + Ni(CO)2(NMe3) → Ni(CO)2⁻ + NMe3⁺ + e⁻", "eV": {"ωB97M-V": 8.24, "PBE0-D3(BJ)": 7.9, "r²SCAN-D4": 7.92, "B2GP-PLYP-D3(BJ)": 10.39}, "agreement": "They agree on its sign, and span 2.49 eV (30% of ωB97M-V's).", "of_which_eV": {"zero-point": -0.15, "spin–orbit": 0.0}}]}], "notes": ["In ωB97M-V the lowest dissociative ionisation here is e⁻ + Ni(CO)2(NMe3) → Ni(CO)(NMe3)⁺ + CO + 2 e⁻, at 6.97 eV. It's the lowest in the other methods too."]}, "structures": [{"species": "Ni(CO)2(NMe3)", "spin": "singlet", "in_ωB97X-D3(BJ)": {"parts": [{"part": "Ni", "count": 1, "Hirshfeld_charge_e": -0.06}, {"part": "CO", "count": 2, "distances_Å": {"Ni–C": 1.767}, "Hirshfeld_charge_e": -0.09}, {"part": "NMe3", "count": 1, "distances_Å": {"Ni–N": 2.069}, "Hirshfeld_charge_e": 0.24}], "angles_degrees": {"C–Ni–C": [121], "C–Ni–N": [119, 120]}, "zero_point_energy_eV": 3.792, "atoms_Å": "Ni 0.000 0.000 0.000; C 0.636 0.007 -1.648; O 1.087 0.121 -2.697; C 0.155 1.425 1.034; O 0.311 2.403 1.614; C -1.961 -1.356 1.708; N -0.905 -1.705 0.747; C -1.472 -2.523 -0.335; C 0.167 -2.446 1.426; H -2.434 -2.265 2.130; H -2.731 -0.754 1.205; H -1.533 -0.759 2.524; H -2.237 -1.944 -0.872; H -1.936 -3.447 0.064; H -0.680 -2.794 -1.046; H -0.214 -3.388 1.866; H 0.962 -2.686 0.706; H 0.594 -1.825 2.226"}}, {"species": "Ni(CO)2(NMe3)⁺", "spin": "doublet", "⟨S²⟩_in_ωB97M-V": 0.76, "starts_relaxed": {"by the learned potential": 22, "by DFT": 3}, "in_ωB97X-D3(BJ)": {"parts": [{"part": "Ni", "count": 1, "Hirshfeld_charge_e": 0.2, "Hirshfeld_spin": 0.9}, {"part": "CO", "count": 1, "distances_Å": {"Ni–C": 1.939}, "Hirshfeld_charge_e": 0.18, "Hirshfeld_spin": 0.02}, {"part": "CO", "count": 1, "distances_Å": {"Ni–C": 1.919}, "Hirshfeld_charge_e": 0.2, "Hirshfeld_spin": 0.03}, {"part": "NMe3", "count": 1, "distances_Å": {"Ni–N": 1.994}, "Hirshfeld_charge_e": 0.41, "Hirshfeld_spin": 0.05}], "angles_degrees": {"C–Ni–C": [102], "C–Ni–N": [105, 153]}, "zero_point_energy_eV": 3.788, "atoms_Å": "Ni 0.000 0.000 0.000; C 1.400 -0.594 -1.201; O 2.199 -0.963 -1.901; C 0.550 1.789 0.425; O 0.877 2.835 0.669; C -2.326 -1.103 1.062; N -1.247 -1.548 0.146; C -1.827 -1.892 -1.173; C -0.565 -2.731 0.719; H -3.072 -1.904 1.204; H -2.835 -0.223 0.641; H -1.900 -0.845 2.043; H -2.320 -1.011 -1.606; H -2.569 -2.701 -1.069; H -1.031 -2.229 -1.852; H -1.281 -3.557 0.862; H 0.230 -3.067 0.039; H -0.122 -2.472 1.691"}}, {"species": "Ni(CO)2(NMe3)⁻", "spin": "doublet", "⟨S²⟩_in_ωB97M-V": 0.8, "starts_relaxed": {"by the learned potential": 22, "by DFT": 2}, "in_ωB97X-D3(BJ)": {"parts": [{"part": "Ni", "count": 1, "Hirshfeld_charge_e": -0.24, "Hirshfeld_spin": 0.08}, {"part": "CO", "count": 2, "distances_Å": {"Ni–C": 1.748}, "Hirshfeld_charge_e": -0.4, "Hirshfeld_spin": 0.41}, {"part": "NMe3", "count": 1, "distances_Å": {"Ni–N": 2.161}, "Hirshfeld_charge_e": 0.04, "Hirshfeld_spin": 0.1}], "angles_degrees": {"C–Ni–C": [137], "C–Ni–N": [112]}, "zero_point_energy_eV": 3.743, "atoms_Å": "Ni 0.000 0.000 0.000; C 0.617 -0.245 -1.617; O 1.034 -0.385 -2.713; C -0.024 1.302 1.166; O -0.036 2.201 1.933; C -1.974 -1.393 1.741; N -0.958 -1.779 0.765; C -1.570 -2.506 -0.343; C 0.081 -2.586 1.398; H -2.494 -2.283 2.164; H -2.709 -0.735 1.257; H -1.500 -0.827 2.554; H -2.302 -1.857 -0.843; H -2.077 -3.435 0.006; H -0.796 -2.768 -1.078; H -0.334 -3.529 1.822; H 0.854 -2.827 0.655; H 0.556 -2.001 2.197"}}], "notes_on_the_results": {"doubts": ["ωB97M-V lies 0.37 eV outside the other functionals' range for e⁻ + Ni(CO)2(NMe3) → Ni(CO)(NMe3)⁺ + CO + 2 e⁻ (and over 0.3 eV for 1 more threshold), so the main value is unsure. In smaller compounds of transition metals where it did so, CCSD(T) usually lay towards the others.", "The double hybrid lies 2.17 eV outside the other functionals' range for e⁻ + Ni(CO)2(NMe3) → Ni(CO)2⁻ + NMe3 (and over 0.6 eV for the adiabatic ionisation energy, the vertical ionisation energy, the adiabatic electron affinity, the anion's vertical detachment energy and 3 more thresholds). Either side may be wrong, as where one determinant describes a species badly.", "In the reference determinant of B2GP-PLYP-D3(BJ), Ni(CO)2(NMe3)⁻ is a mixture of spins (⟨S²⟩ is 1.52, against 0.75 for a pure doublet), which makes B2GP-PLYP-D3(BJ) less sure.", "In the reference determinant of B2GP-PLYP-D3(BJ), Ni(CO)2⁻ is a mixture of spins (⟨S²⟩ is 1.35, against 0.75 for a pure doublet), which makes B2GP-PLYP-D3(BJ) less sure.", "Ni(CO)2(NMe3)⁻ holds its electron so weakly that more diffuse functions might bind it markedly more."]}, "run_times": ["ωB97X-D3(BJ) relaxations of a neutral species, with its vibrations, and its single points in four functionals and with spin–orbit coupling, and its ions at that structure, its Hartree–Fock orbitals and its dipole in small fields, in PySCF, 2 runs (16 to 18 atoms): 488 to 1,215 s each on 8 vCPUs (AMD EPYC).", "search over the ions' shapes, conformers and spins, with the learned potential OrbMol-v2, 4 runs (5 to 18 atoms): 16 to 94 s each on 4 vCPUs (AMD EPYC).", "ωB97X-D3(BJ) relaxations of a cation, with its vibrations, and its single points in four functionals and with spin–orbit coupling, in PySCF, 2 runs (16 to 18 atoms): 687 to 1,588 s each on 8 vCPUs (AMD EPYC, Intel Xeon).", "ωB97X-D3(BJ) relaxations of an anion, with its vibrations, and its single points in four functionals and with spin–orbit coupling, in PySCF (18 atoms): 1,665 s on 8 vCPUs (Intel Xeon).", "search over shapes, conformers and spins, with the learned potential OrbMol-v2 (16 atoms): 29 s on 4 vCPUs (AMD EPYC).", "ωB97X-D3(BJ) relaxations of an anion, in PySCF (16 atoms): 270 s on 8 vCPUs (AMD EPYC).", "ωB97X-D3(BJ) relaxations of a neutral species, with its vibrations, and its single points in four functionals and with spin–orbit coupling, and its ions at that structure, its Hartree–Fock orbitals and its dipole in small fields, in PySCF, 3 runs (2 to 13 atoms): 21 to 325 s each on 4 vCPUs (AMD EPYC).", "ωB97X-D3(BJ) relaxations of a cation, with its vibrations, and its single points in four functionals and with spin–orbit coupling, in PySCF, 3 runs (2 to 13 atoms): 26 to 322 s each on 4 vCPUs (AMD EPYC).", "ωB97X-D3(BJ) relaxations of an anion, in PySCF, 2 runs (2 to 13 atoms): 14 to 129 s each on 4 vCPUs (AMD EPYC).", "ωB97X-D3(BJ) relaxations of an anion, with its vibrations, and its single points in four functionals and with spin–orbit coupling, in PySCF (5 atoms): 874 s on 4 vCPUs (AMD EPYC)."]}